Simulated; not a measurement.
{"material": "amorphous Ti₀.₈Ba₀.₂O₁.₈ on GaN", "family": "amorphous insulators on GaN and silicon carbide", "design": {"channel": "GaN", "host": "Ti", "guest": "Ba", "share": 0.2, "nitrogen": 0}, "what": "one periodic stack of amorphous Ti₀.₈Ba₀.₂O₁.₈ and GaN(0001), with two interfaces", "formula": "Ba8Ga120Ti32H18N120O81", "method": "Quenched from the melt with the learned potential PET-MAD, and partly relaxed in r²SCAN with the channel's inner planes held. The barriers use this stack's line-up, HSE06 edges for the channel, and dielectric-dependent PBE0 edges for the vibrating glass. The channel is two mirrored halves, whose backs are capped with hydrogen and face each other across a gap.", "check_against_measurements": {"summary": "Barriers for holes were compared with 18 photoemission values from three groups, mostly of simple oxides on GaN. A change of insulator within one group's values was 0.63 eV off, against 1.03 eV for predicting no change, but among the metal oxides alone it was hardly better than predicting no change. Barriers for electrons failed the same check (1.6 eV off, no better than no change), and oxynitrides, the interface's own dipole and the other properties are unchecked.", "properties": {"barrier for holes": {"bar": "missed, with an error in a change of 0.63 eV, where 0.5 was allowed and predicting no change gives 1.03", "least_change_taken_as_resolved": "0.65 eV"}}, "failed": {"barrier for electrons": "an error in a change of 1.63 eV, against a bar of 0.50 and 1.60 for predicting no change"}}, "known_limit": "Against 12 measured cases on GaN and SiC, ten of this method's conduction edges were within about 0.8 eV, as often high as low. MgO's was about 3 eV too low, and that of an oxide of Al and Ti 1.5 eV too high. So a change in the barrier for electrons between insulators was no better than predicting none.", "caveats": ["By our own rule, a cell is partly crystallised if its cations' strongest Bragg peak is over half a perfect crystal's. Glassy ones have 0.15 to 0.4 of it, and some lie between.", "The hybrid's gaps of these glasses can miss those of real films by about 2 eV either way. Silica's is 9.9 eV against a measured 8.9 (Afanas'ev and Stesmans, 2000), and MgO's barriers on GaN are 2.3 eV for holes and 0.1 for electrons, against a measured 1.2 and 2.8 (Supardan and colleagues, 2019)."], "against_photoemission": "This very pair wasn't compared. In the check's TiO₂ on GaN, the insulator's conduction edge over the channel's valence edge is 0.53 eV above one group's measured value, and the barrier for holes is 0.34 eV above one group's measured value. This design may miss by another amount.", "quench_ps": 13.8, "partly_crystallised": false, "strongest_bragg_peak_of_the_cations": 0.198, "barriers_ev": {"electrons": 0.69, "holes": 1.188}, "r2scan_gap_at_one_k_point_ev": 2.183, "largest_force_left_ev_angstrom": 0.07, "structure_from_learned_potential": {"lattice_angstrom": [[9.567, 5.524, 0.0], [-9.567, 5.524, 0.0], [0.0, 0.0, 48.441]], "sites_fractional": [["Ga", 0.9942, 0.501, 0.5794], ["Ga", 0.1582, 0.8304, 0.5804], ["Ga", 0.9912, 0.9972, 0.5788], ["Ga", 0.1656, 0.3352, 0.579], ["Ga", 0.3296, 0.6669, 0.5771], ["Ga", 0.3276, 0.1675, 0.5802], ["Ga", 0.496, 0.5018, 0.5772], ["Ga", 0.6604, 0.8332, 0.5765], ["Ga", 0.4943, 0.9989, 0.5799], ["Ga", 0.6616, 0.3349, 0.5787], ["Ga", 0.829, 0.6665, 0.5783], ["Ga", 0.8297, 0.1671, 0.5792], ["N", 0.1617, 0.667, 0.566], ["N", 0.3266, 0.9993, 0.5678], ["N", 0.1602, 0.1646, 0.5665], ["N", 0.3299, 0.5007, 0.5647], ["N", 0.4952, 0.836, 0.5644], ["N", 0.4933, 0.3315, 0.5655], ["N", 0.6635, 0.6674, 0.5652], ["N", 0.8282, 0.0013, 0.5649], ["N", 0.6617, 0.1668, 0.567], ["N", 0.8284, 0.4991, 0.5652], ["N", 0.995, 0.8331, 0.5657], ["N", 0.9974, 0.3346, 0.5668], ["Ga", 0.1657, 0.6669, 0.5257], ["Ga", 0.3323, 0.9998, 0.5265], ["Ga", 0.166, 0.1663, 0.526], ["Ga", 0.3329, 0.5, 0.525], ["Ga", 0.4994, 0.8341, 0.5249], ["Ga", 0.499, 0.3326, 0.5255], ["Ga", 0.6667, 0.6667, 0.5251], ["Ga", 0.8332, 0.0006, 0.5252], ["Ga", 0.666, 0.1664, 0.526], ["Ga", 0.8329, 0.4998, 0.5254], ["Ga", 0.9997, 0.8334, 0.5256], ["Ga", 0.9998, 0.3337, 0.526], ["N", 0.0, 0.5, 0.5124], ["N", 0.1667, 0.8333, 0.5124], ["N", 0.0, 0.0, 0.5124], ["N", 0.1667, 0.3333, 0.5124], ["N", 0.3333, 0.6667, 0.5124], ["N", 0.3333, 0.1667, 0.5124], ["N", 0.5, 0.5, 0.5124], ["N", 0.6667, 0.8333, 0.5124], ["N", 0.5, 0.0, 0.5124], ["N", 0.6667, 0.3333, 0.5124], ["N", 0.8333, 0.6667, 0.5124], ["N", 0.8333, 0.1667, 0.5124], ["Ga", 0.0, 0.5, 0.472], ["Ga", 0.1667, 0.8333, 0.472], ["Ga", 0.0, 0.0, 0.472], ["Ga", 0.1667, 0.3333, 0.472], ["Ga", 0.3333, 0.6667, 0.472], ["Ga", 0.3333, 0.1667, 0.472], ["Ga", 0.5, 0.5, 0.472], ["Ga", 0.6667, 0.8333, 0.472], ["Ga", 0.5, 0.0, 0.472], ["Ga", 0.6667, 0.3333, 0.472], ["Ga", 0.8333, 0.6667, 0.472], ["Ga", 0.8333, 0.1667, 0.472], ["N", 0.1667, 0.6667, 0.4588], ["N", 0.3333, 1.0, 0.4588], ["N", 0.1667, 0.1667, 0.4588], ["N", 0.3333, 0.5, 0.4588], ["N", 0.5, 0.8333, 0.4588], ["N", 0.5, 0.3333, 0.4588], ["N", 0.6667, 0.6667, 0.4588], ["N", 0.8333, 1.0, 0.4588], ["N", 0.6667, 0.1667, 0.4588], ["N", 0.8333, 0.5, 0.4588], ["N", 0.0, 0.8333, 0.4588], ["N", 1.0, 0.3333, 0.4588], ["Ga", 0.1667, 0.6667, 0.4184], ["Ga", 0.3333, 1.0, 0.4184], ["Ga", 0.1667, 0.1667, 0.4184], ["Ga", 0.3333, 0.5, 0.4184], ["Ga", 0.5, 0.8333, 0.4184], ["Ga", 0.5, 0.3333, 0.4184], ["Ga", 0.6667, 0.6667, 0.4184], ["Ga", 0.8333, 1.0, 0.4184], ["Ga", 0.6667, 0.1667, 0.4184], ["Ga", 0.8333, 0.5, 0.4184], ["Ga", 0.0, 0.8333, 0.4184], ["Ga", 1.0, 0.3333, 0.4184], ["N", 0.0, 0.5, 0.4052], ["N", 0.1667, 0.8333, 0.4052], ["N", 0.0, 0.0, 0.4052], ["N", 0.1667, 0.3333, 0.4052], ["N", 0.3333, 0.6667, 0.4052], ["N", 0.3333, 0.1667, 0.4052], ["N", 0.5, 0.5, 0.4052], ["N", 0.6667, 0.8333, 0.4052], ["N", 0.5, 0.0, 0.4052], ["N", 0.6667, 0.3333, 0.4052], ["N", 0.8333, 0.6667, 0.4052], ["N", 0.8333, 0.1667, 0.4052], ["Ga", 0.0, 0.5, 0.3648], ["Ga", 0.1667, 0.8333, 0.3648], ["Ga", 0.0, 0.0, 0.3648], ["Ga", 0.1667, 0.3333, 0.3648], ["Ga", 0.3333, 0.6667, 0.3648], ["Ga", 0.3333, 0.1667, 0.3648], ["Ga", 0.5, 0.5, 0.3648], ["Ga", 0.6667, 0.8333, 0.3648], ["Ga", 0.5, 0.0, 0.3648], ["Ga", 0.6667, 0.3333, 0.3648], ["Ga", 0.8333, 0.6667, 0.3648], ["Ga", 0.8333, 0.1667, 0.3648], ["N", 0.1667, 0.6667, 0.3515], ["N", 0.3333, 1.0, 0.3515], ["N", 0.1667, 0.1667, 0.3515], ["N", 0.3333, 0.5, 0.3515], ["N", 0.5, 0.8333, 0.3515], ["N", 0.5, 0.3333, 0.3515], ["N", 0.6667, 0.6667, 0.3515], ["N", 0.8333, 1.0, 0.3515], ["N", 0.6667, 0.1667, 0.3515], ["N", 0.8333, 0.5, 0.3515], ["N", 0.0, 0.8333, 0.3515], ["N", 1.0, 0.3333, 0.3515], ["H", 0.3333, 1.0, 0.3305], ["H", 0.1667, 0.1667, 0.3305], ["H", 0.3333, 0.5, 0.3305], ["H", 0.5, 0.8333, 0.3305], ["H", 0.6667, 0.6667, 0.3305], ["H", 0.6667, 0.1667, 0.3305], ["H", 0.8333, 0.5, 0.3305], ["H", 0.0, 0.8333, 0.3305], ["H", 1.0, 0.3333, 0.3305], ["Ga", 0.9935, 0.5044, 0.9978], ["Ga", 0.1654, 0.8399, 0.9986], ["Ga", 0.9979, 0.0153, 0.0003], ["Ga", 0.1475, 0.3144, 0.0008], ["Ga", 0.3282, 0.6598, 0.0003], ["Ga", 0.3361, 0.1647, 0.001], ["Ga", 0.4948, 0.4906, 0.9991], ["Ga", 0.6585, 0.8263, 0.9996], ["Ga", 0.4961, 0.9952, 0.9973], ["Ga", 0.6696, 0.3324, 0.0012], ["Ga", 0.8278, 0.6688, 0.0009], ["Ga", 0.8494, 0.1652, 0.0], ["N", 0.163, 0.6688, 0.0113], ["N", 0.3354, 0.999, 0.0137], ["N", 0.1724, 0.1646, 0.0147], ["N", 0.3238, 0.4871, 0.0121], ["N", 0.4935, 0.8299, 0.0127], ["N", 0.5018, 0.3312, 0.0137], ["N", 0.657, 0.6599, 0.0134], ["N", 0.8219, 0.9894, 0.0142], ["N", 0.6714, 0.1616, 0.0103], ["N", 0.8316, 0.503, 0.0139], ["N", 0.9969, 0.8404, 0.0116], ["N", 0.9977, 0.3436, 0.0137], ["Ga", 0.1658, 0.6669, 0.0526], ["Ga", 0.3339, 0.9996, 0.0534], ["Ga", 0.1678, 0.1663, 0.0543], ["Ga", 0.3323, 0.4979, 0.053], ["Ga", 0.4995, 0.8337, 0.053], ["Ga", 0.5002, 0.3335, 0.0537], ["Ga", 0.6652, 0.6658, 0.0535], ["Ga", 0.8316, 0.9981, 0.054], ["Ga", 0.667, 0.165, 0.0524], ["Ga", 0.8339, 0.5005, 0.0537], ["Ga", 0.0002, 0.8348, 0.0528], ["Ga", 0.9998, 0.3355, 0.0537], ["N", 0.0, 0.5, 0.0668], ["N", 0.1667, 0.8333, 0.0668], ["N", 0.0, 0.0, 0.0668], ["N", 0.1667, 0.3333, 0.0668], ["N", 0.3333, 0.6667, 0.0668], ["N", 0.3333, 0.1667, 0.0668], ["N", 0.5, 0.5, 0.0668], ["N", 0.6667, 0.8333, 0.0668], ["N", 0.5, 0.0, 0.0668], ["N", 0.6667, 0.3333, 0.0668], ["N", 0.8333, 0.6667, 0.0668], ["N", 0.8333, 0.1667, 0.0668], ["Ga", 0.0, 0.5, 0.1072], ["Ga", 0.1667, 0.8333, 0.1072], ["Ga", 0.0, 0.0, 0.1072], ["Ga", 0.1667, 0.3333, 0.1072], ["Ga", 0.3333, 0.6667, 0.1072], ["Ga", 0.3333, 0.1667, 0.1072], ["Ga", 0.5, 0.5, 0.1072], ["Ga", 0.6667, 0.8333, 0.1072], ["Ga", 0.5, 0.0, 0.1072], ["Ga", 0.6667, 0.3333, 0.1072], ["Ga", 0.8333, 0.6667, 0.1072], ["Ga", 0.8333, 0.1667, 0.1072], ["N", 0.1667, 0.6667, 0.1204], ["N", 0.3333, 1.0, 0.1204], ["N", 0.1667, 0.1667, 0.1204], ["N", 0.3333, 0.5, 0.1204], ["N", 0.5, 0.8333, 0.1204], ["N", 0.5, 0.3333, 0.1204], ["N", 0.6667, 0.6667, 0.1204], ["N", 0.8333, 1.0, 0.1204], ["N", 0.6667, 0.1667, 0.1204], ["N", 0.8333, 0.5, 0.1204], ["N", 0.0, 0.8333, 0.1204], ["N", 1.0, 0.3333, 0.1204], ["Ga", 0.1667, 0.6667, 0.1608], ["Ga", 0.3333, 1.0, 0.1608], ["Ga", 0.1667, 0.1667, 0.1608], ["Ga", 0.3333, 0.5, 0.1608], ["Ga", 0.5, 0.8333, 0.1608], ["Ga", 0.5, 0.3333, 0.1608], ["Ga", 0.6667, 0.6667, 0.1608], ["Ga", 0.8333, 1.0, 0.1608], ["Ga", 0.6667, 0.1667, 0.1608], ["Ga", 0.8333, 0.5, 0.1608], ["Ga", 0.0, 0.8333, 0.1608], ["Ga", 1.0, 0.3333, 0.1608], ["N", 0.0, 0.5, 0.1741], ["N", 0.1667, 0.8333, 0.1741], ["N", 0.0, 0.0, 0.1741], ["N", 0.1667, 0.3333, 0.1741], ["N", 0.3333, 0.6667, 0.1741], ["N", 0.3333, 0.1667, 0.1741], ["N", 0.5, 0.5, 0.1741], ["N", 0.6667, 0.8333, 0.1741], ["N", 0.5, 0.0, 0.1741], ["N", 0.6667, 0.3333, 0.1741], ["N", 0.8333, 0.6667, 0.1741], ["N", 0.8333, 0.1667, 0.1741], ["Ga", 0.0, 0.5, 0.2145], ["Ga", 0.1667, 0.8333, 0.2145], ["Ga", 0.0, 0.0, 0.2145], ["Ga", 0.1667, 0.3333, 0.2145], ["Ga", 0.3333, 0.6667, 0.2145], ["Ga", 0.3333, 0.1667, 0.2145], ["Ga", 0.5, 0.5, 0.2145], ["Ga", 0.6667, 0.8333, 0.2145], ["Ga", 0.5, 0.0, 0.2145], ["Ga", 0.6667, 0.3333, 0.2145], ["Ga", 0.8333, 0.6667, 0.2145], ["Ga", 0.8333, 0.1667, 0.2145], ["N", 0.1667, 0.6667, 0.2277], ["N", 0.3333, 1.0, 0.2277], ["N", 0.1667, 0.1667, 0.2277], ["N", 0.3333, 0.5, 0.2277], ["N", 0.5, 0.8333, 0.2277], ["N", 0.5, 0.3333, 0.2277], ["N", 0.6667, 0.6667, 0.2277], ["N", 0.8333, 1.0, 0.2277], ["N", 0.6667, 0.1667, 0.2277], ["N", 0.8333, 0.5, 0.2277], ["N", 0.0, 0.8333, 0.2277], ["N", 1.0, 0.3333, 0.2277], ["H", 0.3333, 1.0, 0.2487], ["H", 0.1667, 0.1667, 0.2487], ["H", 0.3333, 0.5, 0.2487], ["H", 0.5, 0.8333, 0.2487], ["H", 0.6667, 0.6667, 0.2487], ["H", 0.6667, 0.1667, 0.2487], ["H", 0.8333, 0.5, 0.2487], ["H", 0.0, 0.8333, 0.2487], ["H", 1.0, 0.3333, 0.2487], ["Ti", 0.4992, 0.6519, 0.9462], ["Ti", 0.5479, 0.1719, 0.7636], ["O", 0.1413, 0.9916, 0.811], ["O", 0.672, 0.6672, 0.6667], ["Ba", 0.4834, 0.7325, 0.8597], ["Ti", 0.8147, 0.9992, 0.6335], ["O", 0.4704, 0.1381, 0.7975], ["O", 0.9788, 0.1061, 0.8267], ["O", 0.2369, 0.8997, 0.9077], ["Ti", 0.5644, 0.727, 0.6833], ["O", 0.8902, 0.5717, 0.717], ["Ti", 0.5451, 0.0078, 0.8148], ["O", 0.5705, 0.8605, 0.8107], ["O", 0.2979, 0.3518, 0.802], ["O", 0.9506, 0.9768, 0.6161], ["O", 0.5035, 0.3791, 0.6605], ["O", 0.6221, 0.4719, 0.71], ["O", 0.463, 0.9882, 0.9591], ["Ti", 0.0687, 0.1088, 0.7919], ["O", 0.0155, 0.9494, 0.8824], ["Ba", 0.1204, 0.0101, 0.6581], ["O", 0.3663, 0.175, 0.7003], ["O", 0.0307, 0.7078, 0.8608], ["O", 0.3969, 0.7542, 0.7316], ["O", 0.069, 0.6228, 0.8122], ["O", 0.7894, 0.4984, 0.6614], ["O", 0.1989, 0.5918, 0.8703], ["O", 0.1685, 0.5416, 0.7645], ["O", 0.608, 0.6317, 0.8084], ["Ti", 0.5315, 0.3347, 0.9412], ["O", 0.6454, 0.3475, 0.6165], ["O", 0.9373, 0.9547, 0.7727], ["O", 0.9813, 0.5116, 0.6171], ["O", 0.1217, 0.8084, 0.7701], ["Ba", 0.5676, 0.1683, 0.664], ["O", 0.3389, 0.8791, 0.799], ["O", 0.4651, 0.6691, 0.9118], ["O", 0.8924, 0.3868, 0.8585], ["O", 0.1814, 0.8795, 0.9616], ["Ti", 0.2389, 0.7173, 0.6892], ["O", 0.7704, 0.8379, 0.8515], ["O", 0.1103, 0.8076, 0.6178], ["Ti", 0.0567, 0.5544, 0.8501], ["O", 0.2942, 0.3536, 0.7291], ["O", 0.4915, 0.4786, 0.959], ["Ti", 0.2031, 0.6979, 0.7876], ["O", 0.9598, 0.6705, 0.9153], ["O", 0.5033, 0.9905, 0.8496], ["O", 0.8368, 0.6292, 0.763], ["O", 0.0664, 0.2607, 0.7769], ["Ti", 0.4044, 0.355, 0.6962], ["Ti", 0.2607, 0.9916, 0.7868], ["Ba", 0.6351, 0.2077, 0.8813], ["O", 0.1121, 0.6411, 0.6633], ["O", 0.9996, 0.1661, 0.9769], ["Ba", 0.0446, 0.3745, 0.6552], ["O", 0.9678, 0.5083, 0.9595], ["O", 0.1846, 0.5303, 0.7059], ["O", 0.4121, 0.541, 0.7638], ["O", 0.355, 0.6853, 0.6143], ["Ti", 0.8205, 0.8968, 0.7419], ["O", 0.724, 0.3199, 0.7496], ["O", 0.606, 0.0426, 0.7674], ["Ti", 0.8956, 0.2366, 0.8387], ["O", 0.6489, 0.8445, 0.6146], ["O", 0.1021, 0.9482, 0.7213], ["Ti", 0.2735, 0.9813, 0.7154], ["O", 0.0737, 0.3938, 0.8259], ["O", 0.2603, 0.3169, 0.6696], ["O", 0.9534, 0.7549, 0.6684], ["O", 0.8219, 0.2286, 0.6861], ["O", 0.7388, 0.1704, 0.8196], ["O", 0.4483, 0.5671, 0.7022], ["Ti", 0.9071, 0.996, 0.8603], ["Ti", 0.3568, 0.3393, 0.7652], ["O", 0.6735, 0.4487, 0.9173], ["Ti", 0.8369, 0.5456, 0.9414], ["Ba", 0.8874, 0.7352, 0.8137], ["Ti", 0.3331, 0.0143, 0.9423], ["O", 0.1617, 0.7621, 0.7199], ["O", 0.8327, 0.1549, 0.6177], ["Ti", 0.7762, 0.0545, 0.6919], ["O", 0.3193, 0.1843, 0.6189], ["O", 0.8673, 0.0668, 0.7265], ["Ti", 0.9848, 0.6569, 0.6372], ["O", 0.8457, 0.1213, 0.8699], ["O", 0.2353, 0.1427, 0.7695], ["Ti", 0.804, 0.6293, 0.6881], ["O", 0.3554, 0.1753, 0.9629], ["O", 0.6637, 0.8498, 0.7104], ["O", 0.6505, 0.8214, 0.7603], ["O", 0.2011, 0.3537, 0.6164], ["Ti", 0.3444, 0.3452, 0.6345], ["O", 0.9141, 0.0603, 0.6666], ["O", 0.5002, 0.4971, 0.6158], ["Ti", 0.0629, 0.8181, 0.8916], ["Ti", 0.0004, 0.7505, 0.7367], ["Ti", 0.1958, 0.4365, 0.7976], ["Ti", 0.4853, 0.8295, 0.6329], ["Ti", 0.6589, 0.4936, 0.6355], ["O", 0.3407, 0.6343, 0.963], ["Ti", 0.5635, 0.9161, 0.7376], ["O", 0.8147, 0.6419, 0.6163], ["O", 0.5241, 0.3516, 0.7601], ["O", 0.4066, 0.7342, 0.6682], ["Ti", 0.5256, 0.6974, 0.7902], ["O", 0.8123, 0.6565, 0.9632], ["O", 0.8492, 0.776, 0.7201], ["Ba", 0.1938, 0.6455, 0.9247], ["O", 0.5959, 0.0352, 0.7104], ["O", 0.3266, 0.6301, 0.806], ["O", 0.4831, 0.9802, 0.6186], ["O", 0.3105, 0.919, 0.6822], ["Ba", 0.9541, 0.3359, 0.7371], ["O", 0.4607, 0.1813, 0.9181], ["O", 0.6525, 0.9369, 0.6607], ["O", 0.64, 0.8043, 0.9621], ["Ti", 0.7146, 0.4776, 0.7423], ["O", 0.6723, 0.3502, 0.9631], ["O", 0.3805, 0.0351, 0.7476], ["Ti", 0.3231, 0.5572, 0.7304]]}, "structure_after_r2scan": {"lattice_angstrom": [[9.567, 5.524, 0.0], [-9.567, 5.524, 0.0], [0.0, 0.0, 48.441]], "sites_fractional": [["Ga", 0.9993, 0.502, 0.5798], ["Ga", 0.1633, 0.8317, 0.5804], ["Ga", 0.9967, 0.9978, 0.5789], ["Ga", 0.1714, 0.3359, 0.5795], ["Ga", 0.3344, 0.6683, 0.5779], ["Ga", 0.333, 0.1686, 0.5806], ["Ga", 0.5013, 0.5029, 0.5779], ["Ga", 0.6656, 0.8345, 0.5769], ["Ga", 0.4994, 0.9999, 0.5805], ["Ga", 0.6666, 0.3357, 0.5789], ["Ga", 0.8343, 0.6672, 0.5786], ["Ga", 0.8348, 0.1681, 0.5797], ["N", 0.1667, 0.6681, 0.5662], ["N", 0.332, 0.0006, 0.5679], ["N", 0.1656, 0.1656, 0.5667], ["N", 0.3352, 0.5022, 0.5652], ["N", 0.5001, 0.837, 0.5649], ["N", 0.4981, 0.3329, 0.5658], ["N", 0.6684, 0.6684, 0.5656], ["N", 0.8331, 0.0023, 0.5652], ["N", 0.6666, 0.1675, 0.5672], ["N", 0.8332, 0.4999, 0.5654], ["N", 0.9996, 0.8336, 0.5657], ["N", 0.0027, 0.3354, 0.5672], ["Ga", 0.1664, 0.667, 0.5259], ["Ga", 0.3331, 0.0, 0.5266], ["Ga", 0.1667, 0.1665, 0.5261], ["Ga", 0.3335, 0.5003, 0.5253], ["Ga", 0.4999, 0.8342, 0.5252], ["Ga", 0.4995, 0.3328, 0.5257], ["Ga", 0.6672, 0.6668, 0.5253], ["Ga", 0.8337, 0.0007, 0.5253], ["Ga", 0.6666, 0.1665, 0.5262], ["Ga", 0.8334, 0.4999, 0.5255], ["Ga", 0.0001, 0.8334, 0.5256], ["Ga", 0.0006, 0.3338, 0.5262], ["N", 0.0, 0.5, 0.5124], ["N", 0.1667, 0.8333, 0.5124], ["N", 0.0, 0.0, 0.5124], ["N", 0.1667, 0.3333, 0.5124], ["N", 0.3333, 0.6667, 0.5124], ["N", 0.3333, 0.1667, 0.5124], ["N", 0.5, 0.5, 0.5124], ["N", 0.6667, 0.8333, 0.5124], ["N", 0.5, 0.0, 0.5124], ["N", 0.6667, 0.3333, 0.5124], ["N", 0.8333, 0.6667, 0.5124], ["N", 0.8333, 0.1667, 0.5124], ["Ga", 0.0, 0.5, 0.472], ["Ga", 0.1667, 0.8333, 0.472], ["Ga", 0.0, 0.0, 0.472], ["Ga", 0.1667, 0.3333, 0.472], ["Ga", 0.3333, 0.6667, 0.472], ["Ga", 0.3333, 0.1667, 0.472], ["Ga", 0.5, 0.5, 0.472], ["Ga", 0.6667, 0.8333, 0.472], ["Ga", 0.5, 0.0, 0.472], ["Ga", 0.6667, 0.3333, 0.472], ["Ga", 0.8333, 0.6667, 0.472], ["Ga", 0.8333, 0.1667, 0.472], ["N", 0.1667, 0.6667, 0.4588], ["N", 0.3333, 1.0, 0.4588], ["N", 0.1667, 0.1667, 0.4588], ["N", 0.3333, 0.5, 0.4588], ["N", 0.5, 0.8333, 0.4588], ["N", 0.5, 0.3333, 0.4588], ["N", 0.6667, 0.6667, 0.4588], ["N", 0.8333, 1.0, 0.4588], ["N", 0.6667, 0.1667, 0.4588], ["N", 0.8333, 0.5, 0.4588], ["N", 0.0, 0.8333, 0.4588], ["N", 1.0, 0.3333, 0.4588], ["Ga", 0.1667, 0.6667, 0.4184], ["Ga", 0.3333, 1.0, 0.4184], ["Ga", 0.1667, 0.1667, 0.4184], ["Ga", 0.3333, 0.5, 0.4184], ["Ga", 0.5, 0.8333, 0.4184], ["Ga", 0.5, 0.3333, 0.4184], ["Ga", 0.6667, 0.6667, 0.4184], ["Ga", 0.8333, 1.0, 0.4184], ["Ga", 0.6667, 0.1667, 0.4184], ["Ga", 0.8333, 0.5, 0.4184], ["Ga", 0.0, 0.8333, 0.4184], ["Ga", 1.0, 0.3333, 0.4184], ["N", 0.0, 0.5, 0.4052], ["N", 0.1667, 0.8333, 0.4052], ["N", 0.0, 0.0, 0.4052], ["N", 0.1667, 0.3333, 0.4052], ["N", 0.3333, 0.6667, 0.4052], ["N", 0.3333, 0.1667, 0.4052], ["N", 0.5, 0.5, 0.4052], ["N", 0.6667, 0.8333, 0.4052], ["N", 0.5, 0.0, 0.4052], ["N", 0.6667, 0.3333, 0.4052], ["N", 0.8333, 0.6667, 0.4052], ["N", 0.8333, 0.1667, 0.4052], ["Ga", 0.0, 0.5, 0.3648], ["Ga", 0.1667, 0.8333, 0.3648], ["Ga", 0.0, 0.0, 0.3648], ["Ga", 0.1667, 0.3333, 0.3648], ["Ga", 0.3333, 0.6667, 0.3648], ["Ga", 0.3333, 0.1667, 0.3648], ["Ga", 0.5, 0.5, 0.3648], ["Ga", 0.6667, 0.8333, 0.3648], ["Ga", 0.5, 0.0, 0.3648], ["Ga", 0.6667, 0.3333, 0.3648], ["Ga", 0.8333, 0.6667, 0.3648], ["Ga", 0.8333, 0.1667, 0.3648], ["N", 0.1667, 0.6667, 0.3515], ["N", 0.3333, 1.0, 0.3515], ["N", 0.1667, 0.1667, 0.3515], ["N", 0.3333, 0.5, 0.3515], ["N", 0.5, 0.8333, 0.3515], ["N", 0.5, 0.3333, 0.3515], ["N", 0.6667, 0.6667, 0.3515], ["N", 0.8333, 1.0, 0.3515], ["N", 0.6667, 0.1667, 0.3515], ["N", 0.8333, 0.5, 0.3515], ["N", 0.0, 0.8333, 0.3515], ["N", 1.0, 0.3333, 0.3515], ["H", 0.3333, 1.0, 0.3305], ["H", 0.1667, 0.1667, 0.3305], ["H", 0.3333, 0.5, 0.3305], ["H", 0.5, 0.8333, 0.3305], ["H", 0.6667, 0.6667, 0.3305], ["H", 0.6667, 0.1667, 0.3305], ["H", 0.8333, 0.5, 0.3305], ["H", 0.0, 0.8333, 0.3305], ["H", 1.0, 0.3333, 0.3305], ["Ga", 0.9967, 0.5048, 0.9982], ["Ga", 0.1691, 0.8418, 0.9986], ["Ga", 0.0001, 0.0158, 0.0], ["Ga", 0.1497, 0.315, 0.0007], ["Ga", 0.3322, 0.661, 0.0004], ["Ga", 0.3394, 0.1658, 0.0007], ["Ga", 0.4972, 0.4909, 0.9993], ["Ga", 0.6622, 0.8278, 0.0], ["Ga", 0.4996, 0.996, 0.9983], ["Ga", 0.6723, 0.3332, 0.0016], ["Ga", 0.8305, 0.6691, 0.0009], ["Ga", 0.8511, 0.1658, 0.0002], ["N", 0.1667, 0.6702, 0.0113], ["N", 0.3384, 0.0005, 0.0139], ["N", 0.1751, 0.1652, 0.0145], ["N", 0.326, 0.4873, 0.012], ["N", 0.497, 0.8304, 0.0131], ["N", 0.5045, 0.3321, 0.0139], ["N", 0.6598, 0.6604, 0.0135], ["N", 0.8255, 0.9909, 0.0145], ["N", 0.6741, 0.1627, 0.0109], ["N", 0.8348, 0.504, 0.014], ["N", 0.9996, 0.8412, 0.0115], ["N", 0.0001, 0.3435, 0.0139], ["Ga", 0.1663, 0.6672, 0.0525], ["Ga", 0.3342, 1.0, 0.0535], ["Ga", 0.1682, 0.1664, 0.0542], ["Ga", 0.3324, 0.4977, 0.0529], ["Ga", 0.4998, 0.8337, 0.0532], ["Ga", 0.5003, 0.3336, 0.0538], ["Ga", 0.6656, 0.6658, 0.0535], ["Ga", 0.832, 0.9983, 0.0541], ["Ga", 0.6674, 0.1651, 0.0526], ["Ga", 0.8342, 0.5007, 0.0537], ["Ga", 0.0005, 0.8351, 0.0527], ["Ga", 0.0, 0.3356, 0.0538], ["N", 0.0, 0.5, 0.0668], ["N", 0.1667, 0.8333, 0.0668], ["N", 0.0, 0.0, 0.0668], ["N", 0.1667, 0.3333, 0.0668], ["N", 0.3333, 0.6667, 0.0668], ["N", 0.3333, 0.1667, 0.0668], ["N", 0.5, 0.5, 0.0668], ["N", 0.6667, 0.8333, 0.0668], ["N", 0.5, 0.0, 0.0668], ["N", 0.6667, 0.3333, 0.0668], ["N", 0.8333, 0.6667, 0.0668], ["N", 0.8333, 0.1667, 0.0668], ["Ga", 0.0, 0.5, 0.1072], ["Ga", 0.1667, 0.8333, 0.1072], ["Ga", 0.0, 0.0, 0.1072], ["Ga", 0.1667, 0.3333, 0.1072], ["Ga", 0.3333, 0.6667, 0.1072], ["Ga", 0.3333, 0.1667, 0.1072], ["Ga", 0.5, 0.5, 0.1072], ["Ga", 0.6667, 0.8333, 0.1072], ["Ga", 0.5, 0.0, 0.1072], ["Ga", 0.6667, 0.3333, 0.1072], ["Ga", 0.8333, 0.6667, 0.1072], ["Ga", 0.8333, 0.1667, 0.1072], ["N", 0.1667, 0.6667, 0.1204], ["N", 0.3333, 1.0, 0.1204], ["N", 0.1667, 0.1667, 0.1204], ["N", 0.3333, 0.5, 0.1204], ["N", 0.5, 0.8333, 0.1204], ["N", 0.5, 0.3333, 0.1204], ["N", 0.6667, 0.6667, 0.1204], ["N", 0.8333, 1.0, 0.1204], ["N", 0.6667, 0.1667, 0.1204], ["N", 0.8333, 0.5, 0.1204], ["N", 0.0, 0.8333, 0.1204], ["N", 1.0, 0.3333, 0.1204], ["Ga", 0.1667, 0.6667, 0.1608], ["Ga", 0.3333, 1.0, 0.1608], ["Ga", 0.1667, 0.1667, 0.1608], ["Ga", 0.3333, 0.5, 0.1608], ["Ga", 0.5, 0.8333, 0.1608], ["Ga", 0.5, 0.3333, 0.1608], ["Ga", 0.6667, 0.6667, 0.1608], ["Ga", 0.8333, 1.0, 0.1608], ["Ga", 0.6667, 0.1667, 0.1608], ["Ga", 0.8333, 0.5, 0.1608], ["Ga", 0.0, 0.8333, 0.1608], ["Ga", 1.0, 0.3333, 0.1608], ["N", 0.0, 0.5, 0.1741], ["N", 0.1667, 0.8333, 0.1741], ["N", 0.0, 0.0, 0.1741], ["N", 0.1667, 0.3333, 0.1741], ["N", 0.3333, 0.6667, 0.1741], ["N", 0.3333, 0.1667, 0.1741], ["N", 0.5, 0.5, 0.1741], ["N", 0.6667, 0.8333, 0.1741], ["N", 0.5, 0.0, 0.1741], ["N", 0.6667, 0.3333, 0.1741], ["N", 0.8333, 0.6667, 0.1741], ["N", 0.8333, 0.1667, 0.1741], ["Ga", 0.0, 0.5, 0.2145], ["Ga", 0.1667, 0.8333, 0.2145], ["Ga", 0.0, 0.0, 0.2145], ["Ga", 0.1667, 0.3333, 0.2145], ["Ga", 0.3333, 0.6667, 0.2145], ["Ga", 0.3333, 0.1667, 0.2145], ["Ga", 0.5, 0.5, 0.2145], ["Ga", 0.6667, 0.8333, 0.2145], ["Ga", 0.5, 0.0, 0.2145], ["Ga", 0.6667, 0.3333, 0.2145], ["Ga", 0.8333, 0.6667, 0.2145], ["Ga", 0.8333, 0.1667, 0.2145], ["N", 0.1667, 0.6667, 0.2277], ["N", 0.3333, 1.0, 0.2277], ["N", 0.1667, 0.1667, 0.2277], ["N", 0.3333, 0.5, 0.2277], ["N", 0.5, 0.8333, 0.2277], ["N", 0.5, 0.3333, 0.2277], ["N", 0.6667, 0.6667, 0.2277], ["N", 0.8333, 1.0, 0.2277], ["N", 0.6667, 0.1667, 0.2277], ["N", 0.8333, 0.5, 0.2277], ["N", 0.0, 0.8333, 0.2277], ["N", 1.0, 0.3333, 0.2277], ["H", 0.3333, 1.0, 0.2487], ["H", 0.1667, 0.1667, 0.2487], ["H", 0.3333, 0.5, 0.2487], ["H", 0.5, 0.8333, 0.2487], ["H", 0.6667, 0.6667, 0.2487], ["H", 0.6667, 0.1667, 0.2487], ["H", 0.8333, 0.5, 0.2487], ["H", 0.0, 0.8333, 0.2487], ["H", 1.0, 0.3333, 0.2487], ["Ti", 0.5117, 0.6549, 0.9468], ["Ti", 0.5786, 0.1817, 0.7643], ["O", 0.1726, 0.0018, 0.812], ["O", 0.6949, 0.675, 0.6677], ["Ba", 0.5166, 0.7441, 0.8607], ["Ti", 0.83, 0.0027, 0.6339], ["O", 0.5037, 0.149, 0.7984], ["O", 0.0119, 0.1181, 0.8276], ["O", 0.2563, 0.8987, 0.9084], ["Ti", 0.5925, 0.7416, 0.6834], ["O", 0.9161, 0.5782, 0.7172], ["Ti", 0.5776, 0.0211, 0.816], ["O", 0.6016, 0.8721, 0.8117], ["O", 0.3326, 0.3635, 0.8031], ["O", 0.9642, 0.98, 0.6164], ["O", 0.5223, 0.3847, 0.661], ["O", 0.6478, 0.4802, 0.7108], ["O", 0.473, 0.9888, 0.9601], ["Ti", 0.1007, 0.1169, 0.7929], ["O", 0.0487, 0.9646, 0.8838], ["Ba", 0.1393, 0.0144, 0.6589], ["O", 0.3907, 0.1837, 0.7013], ["O", 0.0556, 0.7147, 0.8617], ["O", 0.4282, 0.7642, 0.7377], ["O", 0.1033, 0.6378, 0.8128], ["O", 0.8058, 0.5015, 0.6618], ["O", 0.2297, 0.6034, 0.8706], ["O", 0.1973, 0.5468, 0.766], ["O", 0.637, 0.6442, 0.8102], ["Ti", 0.5423, 0.3352, 0.9413], ["O", 0.6599, 0.3497, 0.6169], ["O", 0.969, 0.9633, 0.7733], ["O", 0.9944, 0.5143, 0.6175], ["O", 0.1554, 0.8201, 0.7707], ["Ba", 0.5873, 0.1737, 0.664], ["O", 0.3706, 0.89, 0.8001], ["O", 0.4778, 0.6702, 0.9125], ["O", 0.9249, 0.3986, 0.8599], ["O", 0.191, 0.885, 0.9618], ["Ti", 0.2579, 0.7215, 0.6885], ["O", 0.8041, 0.8524, 0.8526], ["O", 0.125, 0.813, 0.6181], ["Ti", 0.0878, 0.5661, 0.8504], ["O", 0.3239, 0.3652, 0.7301], ["O", 0.5011, 0.4804, 0.9596], ["Ti", 0.2378, 0.7082, 0.7883], ["O", 0.9766, 0.6784, 0.9161], ["O", 0.5355, 0.0026, 0.8508], ["O", 0.8728, 0.6344, 0.7641], ["O", 0.102, 0.2702, 0.7777], ["Ti", 0.4274, 0.3623, 0.6967], ["Ti", 0.2919, 0.0002, 0.7874], ["Ba", 0.6633, 0.2212, 0.8825], ["O", 0.1291, 0.6444, 0.6632], ["O", 0.0011, 0.1665, 0.9768], ["Ba", 0.0608, 0.3788, 0.655], ["O", 0.9754, 0.5085, 0.9598], ["O", 0.2167, 0.5472, 0.7068], ["O", 0.4438, 0.5505, 0.765], ["O", 0.365, 0.6884, 0.6151], ["Ti", 0.8528, 0.9077, 0.7425], ["O", 0.7554, 0.3291, 0.7499], ["O", 0.6411, 0.0559, 0.7682], ["Ti", 0.9275, 0.2496, 0.8399], ["O", 0.6606, 0.8474, 0.6151], ["O", 0.1289, 0.9541, 0.7225], ["Ti", 0.3009, 0.9871, 0.7161], ["O", 0.1043, 0.4056, 0.8264], ["O", 0.2803, 0.3227, 0.6706], ["O", 0.9732, 0.7584, 0.6688], ["O", 0.8439, 0.2369, 0.6874], ["O", 0.7692, 0.1824, 0.8211], ["O", 0.4756, 0.581, 0.7031], ["Ti", 0.9414, 0.0105, 0.8612], ["Ti", 0.3881, 0.3494, 0.7662], ["O", 0.6884, 0.4502, 0.9176], ["Ti", 0.8499, 0.5506, 0.9413], ["Ba", 0.9182, 0.7456, 0.8146], ["Ti", 0.346, 0.0159, 0.9426], ["O", 0.1908, 0.7701, 0.7207], ["O", 0.8435, 0.1569, 0.6182], ["Ti", 0.7981, 0.0624, 0.6928], ["O", 0.3342, 0.1874, 0.6195], ["O", 0.8917, 0.0764, 0.7271], ["Ti", 0.0005, 0.6623, 0.6374], ["O", 0.8802, 0.1352, 0.8708], ["O", 0.2683, 0.1527, 0.7707], ["Ti", 0.8238, 0.6307, 0.689], ["O", 0.3661, 0.1786, 0.9628], ["O", 0.6914, 0.8564, 0.7114], ["O", 0.6861, 0.8337, 0.7616], ["O", 0.2147, 0.3538, 0.6168], ["Ti", 0.3595, 0.3485, 0.6351], ["O", 0.9326, 0.0676, 0.6665], ["O", 0.5147, 0.5005, 0.6164], ["Ti", 0.0847, 0.8247, 0.8923], ["Ti", 0.0293, 0.7575, 0.7375], ["Ti", 0.2276, 0.4461, 0.7983], ["Ti", 0.498, 0.8317, 0.6333], ["Ti", 0.675, 0.4964, 0.6357], ["O", 0.3533, 0.639, 0.9633], ["Ti", 0.5962, 0.9261, 0.7394], ["O", 0.8293, 0.6464, 0.6167], ["O", 0.5568, 0.3622, 0.7617], ["O", 0.4258, 0.7405, 0.669], ["Ti", 0.5568, 0.7101, 0.7911], ["O", 0.8201, 0.6577, 0.9632], ["O", 0.8751, 0.7802, 0.7216], ["Ba", 0.2054, 0.6401, 0.9244], ["O", 0.6181, 0.0372, 0.7108], ["O", 0.3585, 0.6411, 0.807], ["O", 0.4965, 0.9834, 0.6192], ["O", 0.3324, 0.9264, 0.6824], ["Ba", 0.9878, 0.3466, 0.7376], ["O", 0.4777, 0.1819, 0.9186], ["O", 0.6707, 0.9386, 0.6617], ["O", 0.6516, 0.8095, 0.9624], ["Ti", 0.7453, 0.4854, 0.743], ["O", 0.6794, 0.3491, 0.9637], ["O", 0.4115, 0.0447, 0.7483], ["Ti", 0.356, 0.5694, 0.7317]]}, "definitions": "The barrier for holes is the channel's valence edge less the insulator's, and that for electrons is the insulator's conduction edge less the channel's. By our own rule, the glass's valence edge passes over one filled level for every 20 anions, which in oxides usually puts it 0.2 to 0.7 eV under the highest, and with nitrogen can put it further. Its conduction edge passes over up to as many empty levels that are spread over fewer than ten atoms.", "run_times": ["r²SCAN and HSE06 on the channel's crystal (4 atoms): 11 s on 16 vCPUs (Intel Xeon).", "melt, quench and vibrations of the glass with PET-MAD, 6 runs (98 atoms): 1,739 to 1,841 s each on 4 vCPUs (AMD EPYC).", "r²SCAN relaxation of the glass in the DFT code, 6 runs (98 atoms): 158 to 396 s each on 16 vCPUs (AMD EPYC).", "levels of the glass in the DFT code, once with HSE06 and twice with dielectric-dependent PBE0, 6 runs (98 atoms): 265 to 451 s each on 16 vCPUs (AMD EPYC, Intel Xeon).", "melt and quench of the insulator on the channel with PET-MAD, 10 runs (289 atoms): 745 to 2,217 s each on 16 vCPUs (AMD EPYC, Intel Xeon).", "r²SCAN relaxation of the stack in the DFT code, 10 runs (379 atoms): 471 to 1,445 s each on 16 vCPUs (AMD EPYC)."]}